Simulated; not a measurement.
{"formula": "CsCdNpSe3", "space_group": "Cmcm", "property": "refractive index and optical absorption", "method": {"name": "r²SCAN+rVV10 by independent particles, moved to HSE06's gap, without excitons, local fields, phonons or spin–orbit coupling", "program": "dft", "known_error": "We have no test on magnets, and in our tests on 54 other crystals with direct gaps over 1.2 eV, it missed the refractive index measured below the gap by 3% on average."}, "notes": ["In a magnet one shift for all transitions is crude, and those within an ion's own shell, which colour many such crystals, are missing. With Np, spin–orbit coupling could lower the edge by anything from almost nothing to about 1.2 eV, and no value from this spectrum is corrected for that. If p, d or f levels of Np form a band edge, spin–orbit coupling mixes them, which can brighten a weak or forbidden transition, though not one that parity forbids, and can shrink the spread between polarisations. r²SCAN+rVV10 misplaces the f levels of Np, so the transitions from or to them are unreliable.", "Spin–orbit coupling, which is left out, splits a partly filled f shell, and may change the gap and this spectrum markedly.", "The onsets share the error of HSE06's gap. We have no test on such magnets, and in our tests on four magnetic dioxides of actinides HSE06 missed the measured gap by 0.3 eV on average.", "The remaining notes are on the crystal's structure and ground state.", "A partly filled 5f shell has several states in r²SCAN, and a calculation can end in one that is up to 0.1 eV per atom above the lowest, with another gap and another ranking of the magnetic orders.", "The ground state's moments on neptunium are the spins alone, without the orbital moments that spin–orbit coupling brings. The real moments on neptunium, and their order, may be quite different, or they may vanish.", "r²SCAN puts the filled 5f levels of neptunium too high and the empty ones too low, so the real gap may be much wider than r²SCAN's.", "With spin–orbit coupling a gap in r²SCAN+rVV10 is usually too narrow, so it needn't be nearer the real one than the gap without.", "r²SCAN+rVV10 can choose the wrong magnetic order, or give one to a crystal that really has none."], "caution": "The crystal's structure or ground state is in some doubt; see the notes after the results.", "structure": {"cell": {"a": 4.356, "b": 15.743, "c": 11.317}, "sites": [["Cs", "4c", 0, 0.2575, 0.25], ["Cd", "4c", 0, 0.5417, 0.25], ["Np", "4a", 0, 0, 0], ["Se", "4c", 0, 0.9397, 0.25], ["Se", "8f", 0, 0.3769, 0.55]], "relaxed_in": "r²SCAN+rVV10", "starting_structure": "a calculated one from the Alexandria database"}, "values": {"refractive_index_at_long_wavelengths": 2.33, "electronic_permittivity": 5.45, "refractive_index_at_589_nm": 2.66, "refractive_index_at_589_nm_by_polarisation": {"along a": 3.03, "along b": 2.31, "along c": 2.57}, "birefringence_at_long_wavelengths": 0.236, "birefringence_at_589_nm": 0.72, "abbe_number": null, "onset_of_direct_absorption_at_1_per_μm_eV": 2.14, "onset_above_band_gap_eV": 0.16, "onset_of_direct_absorption_at_10_per_μm_eV": 2.41, "direct_absorption_at_589_nm_per_μm": 0.29, "efficiency_of_an_ideal_solar_cell_0.5_μm_thick_by_direct_absorption_percent": 18.4}, "ground_state": {"method": "r²SCAN+rVV10", "program": "dft", "energy_above_hull_meV_per_atom": 0, "magnetic_order": "ferromagnetic", "kind_of_order_is_decided_in_this_method": false}, "notes_on_the_results": {"notes": ["Every transition is moved up by 0.90 eV, which makes the least direct gap 1.98 eV, as in HSE06. That is also its band gap.", "The transition across r²SCAN+rVV10's least direct gap, at Γ, is weak: its Kane energy 2|p|²/m is 0.05 eV, as a mean over polarisations (0.15 along a, 0.00 along b and 0.00 along c). That is summed over the 2 transitions within about 0.03 eV of the lowest. The first transition at that point whose mean Kane energy is 1 eV or more lies 0.42 eV higher.", "Some polarisation reaches 1 per μm at 2.12 eV, and at 2.62 eV all of them do, a spread of 0.50 eV. By axis, it is first reached at 2.12 eV along a, 2.62 eV along b and 2.25 eV along c.", "Up to 9 eV, the mean ε₂, smoothed by 0.1 eV, has peaks of 2.0 at 2.5 eV, 8.0 at 5.8 eV and 6.2 at 7.9 eV.", "Light of 589 nm lies above the direct gap, so the index there is the real part of a complex one, which we haven't tested and which can change fast with the wavelength. The mean index doesn't rise from 656 nm to 486, where it is 2.52 and 2.52, so it has no Abbe number.", "Sunlight (AM1.5G) offers 15.0 mA/cm² above the band gap of 1.98 eV, of which a film 500 nm thick on a mirror, with no reflection at its front, absorbs 11.9. With only the radiative loss of a perfect absorber with that gap, a film's efficiency would be 18.4%.", "The remaining notes are on the crystal's structure and ground state.", "The magnetic order is undecided, since the lowest states are too close to rank with confidence."]}, "run_times": {"this_property": ["HSE06 single point with band energies, 2 runs (12 atoms, 24 k-points, bands at 4 k-points, spin-polarised): 8.6 to 9.8 min each on 16 vCPUs (Intel Xeon).", "PBEsol+U single point, 2 runs (12 atoms, 10 k-points, spin-polarised): 30 s to 4.2 min each on 4 vCPUs (Intel Xeon).", "PBEsol+U search for the lowest filling of the orbitals (12 atoms, 10 k-points, spin-polarised, light settings): 5.4 min on 4 vCPUs (Intel Xeon).", "r²SCAN+rVV10 single point with independent-particle optics, 2 runs (12 atoms, 120 k-points, spin-polarised): 98 s (1 k-point for the optics, 44 empty bands) and 17 min (92 empty bands, k·p interpolation between the k-points) on 16 vCPUs (Intel Xeon).", "Together these used 10 vCPU-hours."]}}